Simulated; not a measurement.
{"material": "amorphous SiO₂/largely crystalline HfO₂ with an oxide layer of Na", "family": "dipole layers between amorphous silica and largely crystalline hafnia", "design": {"dopant": "Na", "codopant": null, "share": 50}, "added_cations_1e14_per_cm2": {"Na": 7.26}, "method": "Learned potentials made this structure. NEP89 quenched the two films, and PET-MAD relaxed them, and then, with every mass set to 25 u, melted the middle of the stack at 5000 K, held it at 3200 K for 4.5 ps, cooled it to 1400 K in 9 ps and then to 100 K, and relaxed it. r²SCAN at 500 eV (PAW, Γ point, dipole correction) then relaxed it for up to 12 steps, towards 0.12 eV/Å. Atoms tagged 0 stayed where the potentials put them, and those tagged 2 moved as one body. The undoped stacks' and crystalline oxides' values were calculated beforehand in the DFT code, with the same PAW files. A threshold shift is the vacuum step of a blank, which is the same stack with a layer of HfO₂, less this stack's.", "check_against_measurements": "This method missed its check: for six elements, differences between mean shifts were 0.32 V off, where 0.25 was allowed and predicting no change gives 0.44. That supports a large change's direction, and not its size. The other quantities are unchecked. No measured shift was compared for Na.", "limits": "There is no silicon channel, gate metal or fixed charge, and the layer was put at the interface by hand. The potentials have no explicit long-range electrostatics. PET-MAD's energies favour large dipoles more than r²SCAN's do, so it probably exaggerates differences between layers. The slab's free faces can set its gap. The melt's height is fixed by an assumed volume for each oxide, which the added thickness mostly repeats.", "note": "This is one small glass. Its step scatters from glass to glass by 0.6 to 1.2 V, depending on the layer, so only the mean of many is a prediction. A state's shares are as the DFT code divides it among the atoms, and another division would give other shares.", "zero_of_the_shifts": "The blank only adds HfO₂ to HfO₂, which should shift nothing, yet its vacuum step lies 0.26 ± 0.05 V from that of the stack with no layer, for an unknown cause. So the zero of these shifts is unsure by about that much, and those from the blank were mostly more negative than the measured ones.", "threshold_shift_of_all_cells_V": {"mean": -1.595, "standard_error": 0.097, "cells": 127, "mean_from_the_stack_with_no_layer": -1.33}, "r2SCAN": {"vacuum_step_hafnia_less_silica_eV": -0.122, "slab_gap_eV": 4.16, "highest_filled_state_shares": {"Si": 0.03, "O": 0.94, "Hf": 0.02, "Na": 0.01}, "lowest_empty_state_shares": {"Si": 0.15, "O": 0.62, "Hf": 0.07, "Na": 0.15}, "threshold_shift_V": -1.297, "largest_force_left_eV_per_angstrom": 0.413, "dopants": {"Na": {"effective_coordination_number": 4.16, "oxygen_bond_angstrom": 2.375, "share_of_its_oxygens_on_Si": 0.77, "share_of_its_oxygens_on_Hf": 0.42}}, "Si_O_Si_bridges": 43, "oxygens_on_one_Si": 10, "O_O_bonds": 0}, "structure_from_the_learned_potentials": {"cell_angstrom": [10.5, 10.5, 28.0], "elements": "Si O O Si Si Si Si O O Si Si O Si O O O O O O Si O O Si O O O O Si O Si O Si O O O O O O Si O O O Si O Si O Si Si O Si O Si Si O O Si O O O O O O O Si O Si O O O O O O O O O Hf Hf Hf O O O Hf O Hf O Hf O Hf Hf Hf O O O Hf O O Hf Hf O O Hf Hf O O O Hf O O Hf O O Hf O O O O O Hf Hf O O Hf O O Hf O O Hf Hf O O O O O O O O O O O Hf O O O Na Na O Na Na O Na O Na Na O Na", "tags": "000110000011010101110110011001011111011101001111100011011110010010101010121212222212222122112112112121211122111211212122112212222111211211211122111111111111", "positions_angstrom": [[0.76, 0.581, 5.988], [4.452, 4.374, 8.153], [8.65, 3.185, 6.877], [1.69, 3.142, 12.456], [9.92, 4.26, 10.679], [4.683, 7.5, 6.687], [5.706, 1.906, 6.08], [0.191, 9.733, 6.694], [2.17, 0.05, 5.335], [8.631, 1.666, 6.287], [6.197, 7.229, 10.737], [4.727, 6.722, 10.314], [9.533, 9.768, 7.837], [8.573, 6.936, 13.544], [4.379, 6.017, 6.074], [0.952, 3.93, 11.16], [1.183, 1.844, 6.913], [2.623, 1.872, 11.864], [8.402, 1.44, 13.496], [7.062, 0.548, 14.127], [5.341, 3.475, 5.815], [5.635, 10.292, 9.586], [9.573, 1.828, 12.436], [3.704, 10.429, 7.59], [3.813, 7.754, 8.043], [5.423, 1.646, 11.295], [9.505, 5.702, 11.318], [9.352, 4.511, 7.48], [2.787, 3.875, 6.177], [1.573, 7.119, 14.435], [4.206, 8.718, 5.696], [6.981, 6.452, 13.694], [10.068, 9.881, 9.388], [6.319, 1.613, 15.086], [10.288, 5.034, 19.001], [7.85, 0.032, 10.815], [7.197, 1.58, 5.537], [6.08, 8.718, 11.345], [3.239, 4.359, 9.239], [6.133, 7.529, 14.543], [8.646, 0.603, 7.53], [3.912, 3.752, 10.602], [1.56, 3.396, 7.124], [2.054, 3.38, 8.669], [3.384, 7.295, 9.544], [2.619, 4.047, 13.328], [9.66, 6.957, 12.341], [3.938, 2.14, 10.92], [2.577, 8.322, 10.388], [7.62, 7.162, 7.836], [9.89, 1.242, 5.294], [4.726, 0.668, 8.62], [6.233, 10.403, 11.17], [10.161, 0.47, 11.723], [8.622, 8.436, 7.833], [9.312, 9.867, 10.85], [7.176, 6.989, 9.425], [3.576, 1.362, 9.546], [6.172, 0.059, 12.855], [9.582, 4.357, 9.076], [0.354, 4.46, 6.845], [9.452, 8.404, 11.555], [4.675, 0.869, 5.36], [4.265, 4.461, 6.529], [7.645, 6.7, 16.803], [3.661, 10.243, 5.965], [2.588, 5.821, 9.461], [8.454, 5.859, 7.251], [0.592, 6.898, 13.072], [5.608, 1.663, 7.697], [9.04, 3.029, 11.406], [6.298, 7.531, 6.948], [2.195, 0.01, 17.013], [6.677, 1.631, 22.703], [7.523, 9.678, 14.84], [5.239, 1.63, 21.178], [6.338, 1.714, 17.216], [10.495, 5.126, 21.174], [6.351, 10.379, 20.891], [9.122, 5.124, 22.642], [3.826, 6.886, 20.698], [10.489, 1.63, 21.175], [0.369, 2.45, 13.206], [5.237, 8.632, 21.183], [3.824, 10.383, 20.695], [7.824, 10.379, 22.276], [9.084, 3.37, 20.69], [3.886, 6.931, 18.614], [7.827, 6.878, 22.276], [7.828, 3.375, 22.274], [7.422, 0.047, 17.07], [3.019, 7.338, 13.834], [3.866, 8.635, 22.656], [0.952, 5.024, 17.184], [7.482, 3.443, 16.997], [9.077, 6.88, 20.691], [3.75, 10.276, 18.419], [8.76, 10.399, 18.568], [1.425, 8.63, 22.703], [7.739, 5.172, 18.855], [2.574, 6.88, 22.28], [8.872, 3.409, 18.585], [6.36, 3.378, 20.882], [10.157, 0.001, 17.044], [2.51, 1.662, 18.884], [3.621, 3.393, 18.486], [1.111, 3.378, 20.883], [6.683, 5.126, 22.703], [1.054, 1.636, 17.516], [10.211, 8.729, 19.015], [2.521, 8.366, 18.259], [2.576, 3.378, 22.277], [5.049, 5.103, 19.035], [7.723, 8.584, 18.389], [1.104, 6.88, 20.89], [10.472, 6.899, 17.24], [1.102, 10.381, 20.889], [8.896, 6.91, 18.512], [2.572, 10.381, 22.279], [9.118, 8.63, 22.646], [4.999, 9.972, 16.862], [6.593, 8.664, 16.502], [3.867, 1.63, 22.652], [3.833, 3.376, 20.694], [6.37, 5.176, 17.372], [6.352, 6.881, 20.892], [1.431, 5.127, 22.703], [10.488, 8.631, 21.175], [5.244, 5.127, 21.179], [0.964, 8.409, 15.235], [4.946, 3.513, 16.95], [2.215, 3.237, 16.906], [9.074, 10.381, 20.689], [5.065, 6.821, 17.001], [4.988, 1.566, 18.803], [6.678, 8.629, 22.706], [2.572, 5.294, 18.36], [7.718, 1.719, 18.82], [1.425, 1.633, 22.704], [10.245, 1.674, 19.056], [0.872, 8.834, 17.218], [10.193, 3.35, 16.972], [3.871, 5.129, 22.648], [9.118, 1.625, 22.648], [9.559, 9.12, 14.393], [8.409, 3.489, 15.005], [4.91, 8.646, 19.133], [3.664, 2.934, 15.065], [6.458, 3.807, 12.186], [6.596, 6.3, 12.031], [1.854, 10.335, 10.011], [1.532, 5.814, 15.427], [2.601, 6.074, 11.978], [4.626, 8.756, 13.342], [6.785, 4.964, 14.261], [4.309, 6.004, 14.951]]}, "structure_after_r2SCAN": {"cell_angstrom": [10.5, 10.5, 28.0], "elements": "Si O O Si Si Si Si O O Si Si O Si O O O O O O Si O O Si O O O O Si O Si O Si O O O O O O Si O O O Si O Si O Si Si O Si O Si Si O O Si O O O O O O O Si O Si O O O O O O O O O Hf Hf Hf O O O Hf O Hf O Hf O Hf Hf Hf O O O Hf O O Hf Hf O O Hf Hf O O O Hf O O Hf O O Hf O O O O O Hf Hf O O Hf O O Hf O O Hf Hf O O O O O O O O O O O Hf O O O Na Na O Na Na O Na O Na Na O Na", "tags": "000110000011010101110110011001011111011101001111100011011110010010101010121212222212222122112112112121211122111211212122112212222111211211211122111111111111", "positions_angstrom": [[0.76, 0.581, 5.988], [4.452, 4.374, 8.153], [8.65, 3.185, 6.877], [1.723, 3.231, 12.419], [9.976, 4.423, 10.634], [4.683, 7.5, 6.687], [5.706, 1.906, 6.08], [0.191, 9.733, 6.694], [2.17, 0.05, 5.335], [8.631, 1.666, 6.287], [6.207, 6.988, 10.666], [4.662, 6.739, 10.312], [9.533, 9.768, 7.837], [8.675, 6.726, 13.368], [4.379, 6.017, 6.074], [0.974, 4.065, 11.162], [1.183, 1.844, 6.913], [2.568, 1.956, 11.778], [8.41, 1.544, 13.22], [7.131, 0.595, 13.784], [5.341, 3.475, 5.815], [5.604, 10.321, 9.67], [9.622, 1.993, 12.284], [3.704, 10.429, 7.59], [3.813, 7.754, 8.043], [5.404, 2.166, 11.494], [9.61, 5.932, 11.07], [9.352, 4.511, 7.48], [2.787, 3.875, 6.177], [1.801, 7.372, 14.066], [4.206, 8.718, 5.696], [7.04, 6.526, 13.565], [10.198, 9.869, 9.321], [6.289, 1.614, 14.698], [10.667, 5.205, 18.524], [7.979, -0.013, 10.6], [7.197, 1.58, 5.537], [6.446, 8.475, 11.162], [3.182, 4.441, 9.188], [6.288, 7.781, 14.17], [8.646, 0.603, 7.53], [3.723, 3.957, 10.612], [1.56, 3.396, 7.124], [2.054, 3.38, 8.669], [3.325, 7.346, 9.522], [2.686, 4.085, 13.302], [9.784, 7.053, 12.239], [3.964, 2.357, 10.946], [2.52, 8.41, 10.303], [7.62, 7.162, 7.836], [9.89, 1.242, 5.294], [4.726, 0.668, 8.62], [6.464, 10.065, 11.018], [10.254, 0.668, 11.544], [8.622, 8.436, 7.833], [9.472, 9.936, 10.781], [7.14, 6.753, 9.339], [3.697, 1.476, 9.574], [6.205, 0.04, 12.537], [9.582, 4.357, 9.076], [0.354, 4.46, 6.845], [9.59, 8.559, 11.605], [4.675, 0.869, 5.36], [4.265, 4.461, 6.529], [8.013, 6.897, 16.289], [3.661, 10.243, 5.965], [2.511, 5.903, 9.324], [8.454, 5.859, 7.251], [0.737, 6.877, 12.877], [5.608, 1.663, 7.697], [9.058, 3.247, 11.382], [6.298, 7.531, 6.948], [2.524, 0.182, 16.507], [7.062, 1.809, 22.194], [7.801, 9.797, 14.432], [5.624, 1.808, 20.668], [6.713, 1.956, 16.754], [10.879, 5.303, 20.664], [6.736, 10.557, 20.381], [9.507, 5.302, 22.132], [4.21, 7.063, 20.188], [10.874, 1.807, 20.665], [0.368, 2.568, 13.172], [5.622, 8.809, 20.674], [4.208, 10.561, 20.185], [8.209, 10.556, 21.766], [9.468, 3.548, 20.18], [4.268, 7.086, 18.132], [8.212, 7.056, 21.766], [8.213, 3.553, 21.764], [7.649, 0.201, 16.657], [3.222, 7.579, 13.406], [4.251, 8.813, 22.146], [1.352, 5.212, 16.783], [7.912, 3.578, 16.435], [9.462, 7.058, 20.181], [4.108, 10.402, 17.89], [9.08, 10.585, 18.082], [1.81, 8.808, 22.193], [8.112, 5.32, 18.279], [2.959, 7.058, 21.77], [9.251, 3.588, 18.078], [6.745, 3.556, 20.372], [10.472, 0.196, 16.547], [2.871, 1.828, 18.4], [4.002, 3.562, 18.014], [1.496, 3.555, 20.373], [7.068, 5.304, 22.194], [1.44, 1.83, 17.033], [10.572, 8.941, 18.521], [2.887, 8.523, 17.754], [2.961, 3.555, 21.767], [5.445, 5.271, 18.515], [8.088, 8.748, 17.948], [1.488, 7.057, 20.38], [10.815, 7.076, 16.798], [1.486, 10.559, 20.379], [9.223, 7.069, 18.023], [2.957, 10.559, 21.77], [9.503, 8.808, 22.136], [5.184, 9.925, 16.262], [6.888, 8.773, 16.099], [4.252, 1.808, 22.142], [4.217, 3.554, 20.184], [6.724, 5.33, 16.746], [6.737, 7.058, 20.382], [1.816, 5.305, 22.193], [10.873, 8.808, 20.666], [5.628, 5.305, 20.669], [1.154, 8.691, 14.77], [5.323, 3.657, 16.484], [2.616, 3.429, 16.447], [9.459, 10.558, 20.179], [5.4, 6.965, 16.509], [5.349, 1.694, 18.276], [7.063, 8.807, 22.196], [2.956, 5.457, 17.946], [8.089, 1.921, 18.348], [1.81, 1.811, 22.194], [10.618, 1.863, 18.544], [1.206, 9.0, 16.786], [10.59, 3.573, 16.466], [4.256, 5.306, 22.138], [9.502, 1.802, 22.139], [9.998, 10.134, 14.378], [9.13, 4.26, 14.684], [5.304, 8.818, 18.61], [4.163, 2.888, 14.623], [6.678, 3.722, 12.263], [6.584, 6.08, 11.971], [1.955, 10.518, 10.228], [1.962, 6.123, 15.12], [2.813, 5.971, 11.85], [4.516, 9.245, 13.941], [6.743, 5.182, 14.419], [4.273, 5.994, 14.637]]}, "run_times": ["melt and quench of 2 cells with the learned potential PET-MAD, 64 runs (156 atoms): 2,113 to 5,849 s each on 4 vCPUs (AMD EPYC, Intel Xeon).", "r²SCAN relaxation, 127 runs (156 atoms): 108 to 734 s each on 16 vCPUs (AMD EPYC, Intel Xeon).", "HSE06 single point, 4 runs (156 atoms): 373 to 751 s each on 16 vCPUs (AMD EPYC, Intel Xeon)."]}